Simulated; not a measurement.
{"formula": "SmFe3(BO3)4", "space_group": "R32", "property": "surface energy and band edges", "of": {"face": "(1 0 -1 1)", "terminations": ["O, with O at 0.09 Å and Fe at 0.53 Å beneath it as cut", "O, with O at 0.65 Å and B at 0.88 Å beneath it as cut"]}, "method": {"name": "r²SCAN+U (U = 2.5 eV on Fe) on a slab, with HSE06 for the band edges that are marked so", "program": "our DFT code", "known_error": "Magnets with a gap are untested, and on ten faces of other crystals ionisation energies were on average 0.8 eV too low in r²SCAN and 0.4 eV off in HSE06, and up to 1.7 and 1.1 too low. No slab in those tests had a U."}, "notes": ["The slab was started in the crystal's magnetic order, and no other was tried at the face.", "The band edges are the crystal's own, and leave out the face's states in the gap, which either side may hold.", "The moments are sizes, for each element's outermost atoms, however deep those lie. Each is within a sphere whose radius is about 0.4 of its atom's shortest bond, so a change in that bond at the face changes the value by that alone.", "The cut breaks 8.3 Fe–O (1.97 to 2.05 Å) and 2.8 Sm–O (2.38 Å) bonds per nm², for the two new faces together.", "The slab's two sides differ, so its energy and stress are their means, and any pair of numbers is in the order of the terminations.", "With a U, the d or f electrons at a face may have several states, and no other was sought.", "The band edges leave out the 4f levels of Sm, which may really lie in the gap and set the ionisation energy or the affinity.", "The slab is bare and stoichiometric. A learned potential (PET-OMat) chose its cut and starting positions, from which r²SCAN+U relaxed it, with its middle held. A reconstruction may have been missed.", "The remaining notes are on the crystal's structure and ground state.", "Sm is calculated as trivalent, with its 4f electrons held in the core, so their moment and levels are left out. Its PAW file is pslibrary's, regenerated with an added f projector that was set by agreement with VASP.", "Sm's empty 4f level may really lie below the conduction band, and narrow the gap.", "In our tests on oxides, the gap in r²SCAN with a U missed measured ones by 0.5 eV on average, and was about as often too wide as too narrow.", "r²SCAN+U can choose the wrong magnetic order, or give one to a crystal that really has none."], "caution": "The crystal's structure or ground state is in some doubt; see the notes after the results.", "structure": {"cell": {"a": 9.59, "c": 7.614}, "sites": [["Sm", "3a", 0, 0, 0], ["Fe", "9d", 0.4509, 0, 0], ["B", "3b", 0, 0, 0.5], ["B", "9e", 0.5517, 0, 0.5], ["O", "9e", 0.1437, 0, 0.5], ["O", "9e", 0.4083, 0, 0.5], ["O", "18f", 0.0241, 0.8119, 0.1835]], "relaxed_in": "r²SCAN+U (U = 2.5 eV on Fe)", "starting_structure": "a measured one from the Crystallography Open Database", "slab": {"atoms": 120, "thickness_A": 16.8, "surface_cell": {"a": 7.51, "b": 9.59, "gamma": 90.0}}}, "values": {"mean_surface_energy_J_per_m2": 0.86, "ionisation_energy_eV": [7.46, 7.08], "electron_affinity_eV": [4.79, 4.41], "ionisation_energy_hse06_eV": [8.27, 7.89], "electron_affinity_hse06_eV": [4.52, 4.13], "filled_surface_states_above_valence_top_eV": 0.77, "mean_tensile_surface_stress_averaged_over_directions_N_per_m": 2.2, "outer_atoms_move_out_from_slab_middle_A": [{"O": -0.08}, {"O": -0.04}], "moment_within_spheres_of_topmost_atoms_μB": [{"Fe": 3.88}, {"Fe": 3.93}], "their_moment_within_spheres_in_the_crystal_μB": [{"Fe": 4.04}, {"Fe": 4.04}]}, "ground_state": {"method": "r²SCAN+U", "program": "our DFT code", "energy_above_hull_meV_per_atom": 16, "magnetic_order_without_4f_moments": "antiferromagnetic"}, "notes_on_the_results": {"notes": ["The remaining notes are on the crystal's structure and ground state.", "Learned potentials relaxed some other structures of this formula and put them higher, and DFT didn't calculate them, so one may still be lower."]}, "run_times": {"this_property": ["The learned potential PET-OMat, first guess at the structure, which DFT may not use (40 atoms): 15 s on 4 vCPUs (AMD EPYC).", "The learned potential PET-OMat, screening and relaxations of candidate slabs, 5 runs: from 9 s (at most 96 atoms) to 19 min (at most 200 atoms, 9 faces) on 16 vCPUs (AMD EPYC), summing to 33 min.", "Our DFT code, r²SCAN+U single point, 18 runs (spin-polarised): from 25 s (40 atoms, 42 k-points) to 8.5 min (320 atoms, 4 k-points, cell with vacuum) on 16 vCPUs, summing to 57 min.", "Our DFT code, r²SCAN+U relaxation in a fixed cell, 6 runs (spin-polarised, cell with vacuum): from 1.7 min (80 atoms, 6 k-points, 7 steps) to 8.6 min (200 atoms, 4 k-points, 6 steps) on 16 vCPUs (AMD EPYC), summing to 30 min.", "Our DFT code, r²SCAN+U relaxation in a fixed cell, 2 runs (320 atoms, 4 k-points, spin-polarised, cell with vacuum, 6 steps): 8.2 to 9.3 min each on 32 vCPUs (AMD EPYC).", "Our DFT code, r²SCAN+U single point with band energies, 4 runs (spin-polarised): from 13 s (40 atoms, 3×3×3 k-mesh, bands at 1 k-point) to 27 min (320 atoms, 4 k-points, bands at 14 k-points, cell with vacuum) on 16 vCPUs (AMD EPYC), summing to 40 min.", "Our DFT code, r²SCAN+U single point with band energies (320 atoms, 4 k-points, bands at 14 k-points, spin-polarised, cell with vacuum): 17 min on 32 vCPUs (AMD EPYC).", "Our DFT code, HSE06 single point with band energies (40 atoms, 3×3×3 k-mesh, bands at 2 k-points, spin-polarised): 6.3 min on 16 vCPUs (AMD EPYC).", "Our DFT code, HSE06 single point, 4 runs (spin-polarised, cell with vacuum): from 44 min to 80 min (both of those: 200 atoms, 1 k-point) on 32 vCPUs, summing to 4.3 h.", "Together these used 202 vCPU-hours.", "These runs were for 4 cuts of its faces together."]}}